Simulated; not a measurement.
{"material": "amorphous SiO₂/largely crystalline HfO₂ with an oxide layer of 75% Sc and 25% Nb", "family": "dipole layers between amorphous silica and largely crystalline hafnia", "design": {"dopant": "Sc", "codopant": "Nb", "share": 25}, "added_cations_1e14_per_cm2": {"Nb": 1.81, "Sc": 5.44}, "method": "Learned potentials made this structure. NEP89 quenched the two films, and PET-MAD relaxed them, and then, with every mass set to 25 u, melted the middle of the stack at 5000 K, held it at 3200 K for 4.5 ps, cooled it to 1400 K in 9 ps and then to 100 K, and relaxed it. r²SCAN at 500 eV (PAW, Γ point, dipole correction) then relaxed it for up to 12 steps, towards 0.12 eV/Å. Atoms tagged 0 stayed where the potentials put them, and those tagged 2 moved as one body. The undoped stacks' and crystalline oxides' values were calculated beforehand in the DFT code, with the same PAW files. A threshold shift is the vacuum step of a blank, which is the same stack with a layer of HfO₂, less this stack's.", "check_against_measurements": "This method missed its check: for six elements, differences between mean shifts were 0.32 V off, where 0.25 was allowed and predicting no change gives 0.44. That supports a large change's direction, and not its size. The other quantities are unchecked. No measured shift was compared for Nb. Measured with Sc alone, in other stacks: −0.05 V for a whole film of its oxide, with fixed charge taken out (Adachi et al., ECS Transactions 11(4), 157, 2007).", "limits": "There is no silicon channel, gate metal or fixed charge, and the layer was put at the interface by hand. The potentials have no explicit long-range electrostatics. PET-MAD's energies favour large dipoles more than r²SCAN's do, so it probably exaggerates differences between layers. The slab's free faces can set its gap. The melt's height is fixed by an assumed volume for each oxide, which the added thickness mostly repeats.", "note": "This is one small glass. Its step scatters from glass to glass by 0.6 to 1.2 V, depending on the layer, so only the mean of many is a prediction. A state's shares are as the DFT code divides it among the atoms, and another division would give other shares.", "zero_of_the_shifts": "The blank only adds HfO₂ to HfO₂, which should shift nothing, yet its vacuum step lies 0.26 ± 0.05 V from that of the stack with no layer, for an unknown cause. So the zero of these shifts is unsure by about that much, and those from the blank were mostly more negative than the measured ones. This layer's mean shift is negative from the blank and positive from the stack with no layer, so the calculation doesn't show which way it moves a threshold.", "threshold_shift_of_all_cells_V": {"mean": -0.209, "standard_error": 0.058, "cells": 128, "mean_from_the_stack_with_no_layer": 0.055}, "r2SCAN": {"vacuum_step_hafnia_less_silica_eV": -0.134, "slab_gap_eV": 2.869, "highest_filled_state_shares": {"Si": 0.0, "O": 0.95, "Hf": 0.04, "Sc": 0.0, "Nb": 0.0}, "lowest_empty_state_shares": {"Si": 0.01, "O": 0.31, "Hf": 0.02, "Sc": 0.06, "Nb": 0.6}, "threshold_shift_V": -1.114, "largest_force_left_eV_per_angstrom": 0.07, "dopants": {"Nb": {"effective_coordination_number": 4.76, "oxygen_bond_angstrom": 1.92, "share_of_its_oxygens_on_Si": 0.33, "share_of_its_oxygens_on_Hf": 0.33}, "Sc": {"effective_coordination_number": 5.01, "oxygen_bond_angstrom": 2.079, "share_of_its_oxygens_on_Si": 0.24, "share_of_its_oxygens_on_Hf": 0.72}}, "Si_O_Si_bridges": 44, "oxygens_on_one_Si": 8, "O_O_bonds": 0}, "structure_from_the_learned_potentials": {"cell_angstrom": [10.5, 10.5, 29.0], "elements": "Si O O O O O O Si O Si O O Si O Si Si O O O O O O O Si O Si Si Si O Si O O Si O Si O O O Si Si O O O O O O Si Si O O O O O O Si Si O O O O O Si Si O O O O Si O Si O Si Hf O O Hf O O Hf Hf Hf O O Hf O O Hf O O O O O O Hf Hf O O Hf O O O O O O O O Hf O O Hf O O Hf Hf O O Hf O O O O O O Hf O Hf O O O Hf O O O Hf Hf Hf Hf O O O O O Hf Hf Sc Nb Sc O O Sc Nb Sc O O O O O Sc Sc O O O O O O O", "tags": "1110101010101110100110010101011000111110100101100001110011010011010000012111122211122211212122121112111211122212212212112221211112122121212122221111111111111111111111", "positions_angstrom": [[7.328, 4.219, 12.11], [3.066, 10.054, 10.999], [0.532, 5.007, 14.262], [4.388, 4.452, 6.237], [2.863, 7.257, 16.009], [7.135, 4.186, 6.17], [10.25, 1.199, 11.96], [8.097, 5.47, 6.546], [6.935, 2.664, 12.349], [2.338, 1.19, 5.982], [6.426, 1.448, 9.961], [5.652, 2.505, 7.615], [5.583, 7.688, 9.881], [6.756, 6.562, 10.082], [10.209, 4.927, 12.87], [0.326, 8.301, 8.607], [8.988, 8.65, 12.135], [5.387, 7.601, 8.215], [7.51, 8.94, 7.148], [7.468, 0.25, 12.081], [4.279, 6.647, 13.679], [2.685, 3.723, 7.95], [7.8, 0.941, 7.739], [0.808, 2.313, 11.389], [9.202, 10.196, 5.593], [6.42, 1.364, 11.572], [0.176, 9.542, 5.924], [4.032, 7.666, 14.872], [9.549, 5.746, 5.845], [3.445, 1.103, 11.136], [10.169, 6.295, 11.981], [5.148, 8.707, 5.953], [6.307, 1.23, 8.386], [0.181, 9.492, 7.538], [2.602, 8.566, 10.583], [6.018, 5.07, 12.52], [9.85, 8.059, 9.859], [4.018, 7.696, 10.457], [7.299, 5.256, 9.285], [5.132, 10.328, 6.209], [8.625, 4.536, 13.034], [1.743, 5.409, 6.009], [5.978, 4.854, 8.451], [3.263, 8.989, 14.317], [0.517, 6.892, 7.816], [3.502, 1.848, 9.691], [4.746, 5.078, 13.575], [0.481, 6.482, 6.242], [0.49, 7.967, 5.457], [2.345, 2.781, 5.524], [3.814, 0.568, 5.664], [6.375, 8.812, 10.839], [1.848, 8.584, 9.167], [0.444, 3.762, 11.982], [2.765, 4.144, 6.379], [6.256, 7.944, 6.884], [7.745, 4.311, 10.525], [6.779, 8.804, 13.589], [8.501, 5.274, 8.121], [4.843, 1.113, 11.998], [6.557, 0.323, 5.547], [7.849, 10.387, 6.477], [7.383, 9.116, 12.125], [1.344, 8.191, 11.617], [1.267, 0.123, 5.352], [1.012, 2.408, 9.765], [5.297, 0.058, 7.835], [2.272, 2.344, 8.695], [1.971, 1.234, 7.565], [5.749, 4.013, 7.061], [7.004, 6.656, 6.266], [10.238, 7.809, 11.442], [10.047, 2.229, 23.213], [4.694, 0.581, 19.636], [7.514, 5.971, 18.079], [0.59, 5.652, 19.549], [9.953, 0.477, 19.824], [3.649, 3.978, 23.639], [2.207, 7.477, 22.118], [4.798, 5.726, 23.206], [5.784, 2.283, 19.48], [1.963, 3.982, 19.952], [4.69, 4.047, 19.535], [10.046, 5.728, 23.221], [6.047, 5.727, 21.621], [6.089, 0.476, 23.587], [0.476, 2.231, 19.52], [9.909, 4.019, 19.715], [8.898, 7.48, 23.648], [4.689, 7.441, 19.849], [8.901, 0.485, 23.648], [2.414, 4.14, 16.185], [8.899, 3.977, 23.643], [4.796, 9.224, 23.211], [0.504, 9.22, 19.519], [0.797, 9.222, 21.636], [9.617, 2.224, 17.946], [8.41, 3.871, 18.119], [8.522, 10.464, 14.978], [0.84, 3.98, 23.586], [7.279, 4.064, 16.406], [1.984, 2.19, 18.168], [7.221, 3.972, 19.857], [3.325, 9.225, 21.824], [0.226, 7.559, 16.208], [9.669, 9.342, 17.899], [3.19, 0.439, 18.253], [8.576, 2.23, 21.824], [0.841, 0.478, 23.586], [7.462, 7.479, 22.114], [2.746, 0.2, 16.197], [3.649, 7.476, 23.638], [10.048, 9.228, 23.223], [3.118, 3.894, 18.177], [8.576, 9.231, 21.837], [3.321, 5.727, 21.822], [9.123, 7.397, 17.525], [0.804, 2.227, 21.63], [9.989, 5.396, 17.509], [7.206, 0.396, 19.961], [0.795, 5.731, 21.634], [3.328, 2.226, 21.829], [6.09, 3.983, 23.586], [5.924, 9.237, 19.47], [3.65, 0.475, 23.642], [3.344, 7.457, 18.392], [1.859, 9.091, 17.925], [0.405, 1.965, 14.543], [2.054, 5.767, 18.102], [7.464, 0.48, 22.119], [1.981, 7.509, 19.988], [8.574, 5.73, 21.833], [6.089, 7.473, 23.582], [5.997, 5.854, 19.509], [7.46, 3.98, 22.114], [1.662, 8.994, 15.824], [4.796, 2.227, 23.218], [9.979, 7.347, 19.435], [6.05, 2.233, 21.636], [3.439, 4.282, 13.136], [0.84, 7.479, 23.596], [6.05, 9.223, 21.629], [2.211, 3.976, 22.113], [2.213, 0.476, 22.115], [6.386, 5.943, 16.31], [9.998, 0.615, 13.834], [8.502, 0.503, 18.362], [4.481, 2.323, 17.646], [7.153, 7.614, 19.988], [2.337, 3.282, 14.407], [7.044, 9.293, 15.556], [4.097, 0.37, 14.715], [5.399, 7.951, 15.677], [1.973, 0.32, 19.917], [4.04, 2.263, 14.817], [7.058, 2.106, 17.929], [5.879, 0.404, 15.524], [5.774, 2.653, 16.078], [1.05, 5.664, 16.157], [0.612, 9.743, 14.238], [7.076, 9.485, 17.547], [5.326, 4.672, 15.047], [4.817, 5.956, 17.738], [4.382, 9.19, 18.05], [7.869, 7.52, 15.897], [2.28, 1.849, 12.029]]}, "structure_after_r2SCAN": {"cell_angstrom": [10.5, 10.5, 29.0], "elements": "Si O O O O O O Si O Si O O Si O Si Si O O O O O O O Si O Si Si Si O Si O O Si O Si O O O Si Si O O O O O O Si Si O O O O O O Si Si O O O O O Si Si O O O O Si O Si O Si Hf O O Hf O O Hf Hf Hf O O Hf O O Hf O O O O O O Hf Hf O O Hf O O O O O O O O Hf O O Hf O O Hf Hf O O Hf O O O O O O Hf O Hf O O O Hf O O O Hf Hf Hf Hf O O O O O Hf Hf Sc Nb Sc O O Sc Nb Sc O O O O O Sc Sc O O O O O O O", "tags": "1110101010101110100110010101011000111110100101100001110011010011010000012111122211122211212122121112111211122212212212112221211112122121212122221111111111111111111111", "positions_angstrom": [[7.285, 4.216, 12.023], [2.988, 10.061, 10.963], [0.545, 5.034, 13.998], [4.388, 4.452, 6.237], [2.858, 7.346, 15.61], [7.135, 4.186, 6.17], [10.134, 1.225, 11.712], [8.097, 5.47, 6.546], [6.827, 2.691, 12.352], [2.338, 1.19, 5.982], [6.372, 1.506, 9.945], [5.652, 2.505, 7.615], [5.596, 7.7, 9.851], [6.777, 6.574, 10.062], [10.136, 4.941, 12.69], [0.326, 8.301, 8.607], [8.99, 8.732, 12.05], [5.387, 7.601, 8.215], [7.51, 8.94, 7.148], [7.464, 0.305, 11.973], [4.248, 6.712, 13.322], [2.685, 3.723, 7.95], [7.8, 0.941, 7.739], [0.721, 2.329, 11.258], [9.202, 10.196, 5.593], [6.365, 1.391, 11.544], [0.176, 9.542, 5.924], [4.027, 7.76, 14.494], [9.549, 5.746, 5.845], [3.376, 1.097, 11.098], [10.029, 6.307, 11.817], [5.148, 8.707, 5.953], [6.307, 1.23, 8.386], [0.181, 9.492, 7.538], [2.596, 8.544, 10.575], [5.978, 5.115, 12.257], [9.812, 8.105, 9.812], [4.042, 7.729, 10.45], [7.302, 5.255, 9.274], [5.132, 10.328, 6.209], [8.57, 4.533, 12.951], [1.743, 5.409, 6.009], [5.978, 4.854, 8.451], [3.279, 9.077, 13.912], [0.517, 6.892, 7.816], [3.496, 1.85, 9.672], [4.668, 5.133, 13.265], [0.481, 6.482, 6.242], [0.49, 7.967, 5.457], [2.345, 2.781, 5.524], [3.814, 0.568, 5.664], [6.43, 8.902, 10.628], [1.852, 8.56, 9.152], [0.34, 3.794, 11.768], [2.765, 4.144, 6.379], [6.256, 7.944, 6.884], [7.753, 4.254, 10.458], [6.675, 8.798, 13.319], [8.501, 5.274, 8.121], [4.787, 1.074, 11.955], [6.557, 0.323, 5.547], [7.849, 10.387, 6.477], [7.388, 9.169, 11.951], [1.323, 8.139, 11.575], [1.267, 0.123, 5.352], [0.972, 2.418, 9.658], [5.297, 0.058, 7.835], [2.272, 2.344, 8.695], [1.971, 1.234, 7.565], [5.749, 4.013, 7.061], [7.004, 6.656, 6.266], [10.205, 7.836, 11.383], [10.098, 2.339, 22.758], [4.718, 0.696, 19.203], [7.544, 6.048, 17.638], [0.62, 5.735, 19.123], [9.983, 0.588, 19.371], [3.701, 4.088, 23.184], [2.258, 7.586, 21.662], [4.849, 5.836, 22.75], [5.844, 2.37, 19.037], [2.007, 4.089, 19.51], [4.748, 4.141, 19.128], [10.097, 5.838, 22.766], [6.098, 5.837, 21.165], [6.14, 0.586, 23.132], [0.524, 2.33, 19.07], [9.946, 4.108, 19.272], [8.949, 7.589, 23.193], [4.733, 7.532, 19.413], [8.952, 0.595, 23.192], [2.479, 4.258, 15.797], [8.95, 4.087, 23.188], [4.847, 9.334, 22.756], [0.523, 9.325, 19.082], [0.848, 9.332, 21.181], [9.67, 2.322, 17.486], [8.456, 3.958, 17.659], [8.489, 10.521, 14.746], [0.892, 4.09, 23.13], [7.333, 4.168, 15.936], [2.033, 2.312, 17.723], [7.276, 4.06, 19.398], [3.376, 9.335, 21.368], [0.241, 7.656, 15.799], [9.66, 9.427, 17.473], [3.22, 0.563, 17.821], [8.628, 2.339, 21.368], [0.892, 0.588, 23.131], [7.514, 7.588, 21.659], [2.745, 0.31, 15.77], [3.7, 7.586, 23.183], [10.099, 9.338, 22.768], [3.19, 4.015, 17.768], [8.627, 9.34, 21.381], [3.372, 5.837, 21.367], [9.149, 7.467, 17.126], [0.855, 2.337, 21.175], [10.024, 5.49, 17.09], [7.236, 0.524, 19.51], [0.846, 5.841, 21.179], [3.379, 2.335, 21.374], [6.141, 4.093, 23.131], [5.933, 9.342, 19.057], [3.701, 0.584, 23.187], [3.377, 7.563, 17.978], [1.87, 9.194, 17.498], [0.317, 2.052, 14.28], [2.094, 5.876, 17.696], [7.515, 0.589, 21.664], [2.024, 7.633, 19.547], [8.626, 5.84, 21.378], [6.14, 7.583, 23.127], [6.038, 5.944, 19.071], [7.512, 4.09, 21.659], [1.671, 9.095, 15.434], [4.847, 2.336, 22.763], [10.03, 7.44, 19.002], [6.101, 2.343, 21.18], [3.384, 4.339, 12.773], [0.891, 7.589, 23.14], [6.101, 9.332, 21.174], [2.263, 4.086, 21.658], [2.264, 0.585, 21.66], [6.405, 6.011, 15.898], [9.918, 0.688, 13.598], [8.544, 0.617, 17.916], [4.529, 2.426, 17.233], [7.205, 7.725, 19.521], [2.323, 3.32, 14.096], [6.997, 9.357, 15.267], [4.122, 0.463, 14.299], [5.361, 8.034, 15.353], [1.999, 0.435, 19.464], [4.05, 2.35, 14.447], [7.104, 2.204, 17.457], [5.882, 0.508, 15.132], [5.804, 2.738, 15.66], [1.119, 5.789, 15.8], [0.595, 9.849, 13.883], [7.042, 9.572, 17.184], [5.255, 4.734, 14.724], [4.832, 6.015, 17.328], [4.389, 9.3, 17.639], [7.864, 7.606, 15.515], [2.188, 1.862, 11.944]]}, "run_times": ["melt and quench of 2 cells with the learned potential PET-MAD, 64 runs (166 atoms): 2,977 to 4,756 s each on 4 vCPUs (AMD EPYC, Intel Xeon).", "r²SCAN relaxation, 128 runs (166 atoms): 106 to 1,069 s each on 16 vCPUs (AMD EPYC, Intel Xeon).", "HSE06 single point, 4 runs (166 atoms): 467 to 502 s each on 16 vCPUs (AMD EPYC)."]}